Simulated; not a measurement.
{"formula": "Ca3MgNi", "space_group": "C2/m", "property": "relaxed structure and formation energy", "method": {"name": "r²SCAN", "program": "dft", "known_error": "On magnetic metals in our tests, it missed measured formation enthalpies by 0.08 eV per atom and volumes by 2% on average. Its competing phases and elements may have used any of our builds. Put on one zero, their energies agreed within 0.13 meV per atom in nine of ten, but about one magnetic run in fifty ended in another state."}, "notes": ["A learned potential took the relaxation's first steps, and DFT finished it. No distortion of lower symmetry was looked for, except any that an order of spins or orbitals brings, so the crystal may be unstable against one.", "The hull is built from a list of measured and predicted phases of these elements, in the same method. Most of those were relaxed by a learned potential and then loosely by DFT, which in a few left the potential's cell as it was.", "In our tests the cohesive energies of 22 transition metals missed by 0.4 eV per atom on average, and a compound carries its elements' errors in proportion.", "The states at the Fermi level are averaged over about 0.1 eV.", "A label such as Ca1 counts that element's sites, in the structure's order.", "The formation energy is relative to fcc Ca, hcp Mg and ferromagnetic fcc Ni.", "Our list of phases has no other structure of this formula, so none was compared."], "caution": "Some of these results are doubtful; see the notes after them.", "structure": {"cell": {"a": 16.916, "b": 3.959, "c": 11.199, "beta": 124.67}, "sites": [["Ca", "4i", 0.0896, 0, 0.4525], ["Ca", "4i", 0.3253, 0, 0.1913], ["Ca", "4i", 0.3544, 0, 0.771], ["Mg", "4i", 0.0647, 0, 0.9291], ["Ni", "4i", 0.2598, 0, 0.4583]], "relaxed_in": "r²SCAN", "before_relaxation": {"source": "a calculated one from the Alexandria database", "space_group": "C2/m", "cell": {"a": 16.849, "b": 3.965, "c": 11.09, "beta": 124.35}, "sites": [["Ca", "4i", 0.0898, 0, 0.4534], ["Ca", "4i", 0.3233, 0, 0.1954], ["Ca", "4i", 0.3557, 0, 0.7716], ["Mg", "4i", 0.066, 0, 0.9271], ["Ni", "4i", 0.2616, 0, 0.4517]]}}, "values": {"formation_energy_eV_per_atom": -0.038, "energy_above_hull_meV_per_atom": 53, "cohesive_energy_eV_per_atom": 2.56, "band_gap_eV": 0.0, "states_at_fermi_level_per_eV_per_atom": 0.83, "unenhanced_sommerfeld_coefficient_mJ_per_K2_per_mol_of_atoms": 1.95, "density_g_per_cm3": 2.19, "volume_Å3_per_atom": 30.85, "magnetic_order": "antiferromagnetic", "kind_of_order_is_decided_in_this_method": true, "net_moment_μB_per_formula_unit": 0.0, "dimensions_of_bonding": 3, "is_polar": false, "nearest_neighbours_Å": {"Ni–Ni": 2.29, "Ca–Ni": 2.84, "Mg–Mg": 3.36, "Ca–Mg": 3.44}, "neighbours": {"Ca1": "3 Ni (1 at 2.84 and 2 at 2.92 Å), 1 Mg at 3.52 Å and 10 Ca at 3.71 to 4.19 Å", "Ca2": "3 Mg (2 at 3.47 and 1 at 3.65 Å), 1 Ni at 3.73 Å and 10 Ca at 3.85 to 4.19 Å", "Ca3": "3 Ni (1 at 2.91 and 2 at 2.93 Å), 4 Mg (2 at 3.44 and 2 at 3.54 Å) and 7 Ca at 3.71 to 3.96 Å", "Mg": "1 Mg at 3.36 Å and 8 Ca at 3.44 to 3.65 Å", "Ni": "2 Ni at 2.29 Å (119° apart) and 7 Ca (6 at 2.84 to 2.93 and 1 at 3.73 Å)"}, "lowest_mixture_of_other_formulas": [{"formula": "Ca3Ni2", "space_group": "C2/m", "share_of_atoms": 0.5, "formation_energy_eV_per_atom": -0.102, "structure_is_from": "our own calculations"}, {"formula": "CaMg2", "space_group": "P6_3/mmc", "share_of_atoms": 0.3, "formation_energy_eV_per_atom": -0.131, "structure_is_from": "the Materials Project"}, {"formula": "Ca", "share_of_atoms": 0.2}], "energy_above_that_mixture_meV_per_atom": 53}, "notes_on_the_results": {"notes": ["The relaxed crystal is itself among the listed phases, one from Alexandria.", "DFT often gives a metal weak moments that the real one lacks, so this one's may not be real."]}, "run_times": {"relaxation_and_ground_state": ["The learned potential PET-OMat, first guess at the structure, which DFT may not use (10 atoms): 8 s on 4 vCPUs (Intel Xeon).", "r²SCAN single point, 2 runs (10 atoms): 13 s (120 k-points, light settings) and 47 s (36 k-points, spin-polarised) on 4 vCPUs (AMD EPYC).", "r²SCAN single point, 22 runs: from 12 s (20 atoms, 60 k-points, spin-polarised, light settings) to 93 s (10 atoms, 320 k-points, spin-polarised) on 16 vCPUs (AMD EPYC), summing to 13 min.", "r²SCAN relaxation (10 atoms, 144 k-points, 6 steps): 17 s on 16 vCPUs (AMD EPYC).", "r²SCAN single point with band energies (20 atoms, 160 k-points, bands at 131 k-points, spin-polarised): 2.2 min on 16 vCPUs (AMD EPYC).", "Together these used 4.2 vCPU-hours."]}}